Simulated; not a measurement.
{"formula": "K3Y(PO4)2", "space_group": "P-3m1", "property": "lattice thermal conductivity", "of": {"temperature_K": 300}, "method": {"name": "harmonic phonons by finite displacements in r²SCAN", "program": "Our DFT code for the forces and phonopy 4.13 for the interpolation, with our own scripts for the force constants and sums", "known_error": "In our tests of r²SCAN, 11 of 136 crystals with a measured structure had an imaginary mode, and in 7 crystals whose lowest mode was at 20i to 73i cm⁻¹, VASP's lay within 9 cm⁻¹ of it."}, "notes": ["The remaining notes are on the crystal's structure and ground state.", "The gap in r²SCAN is typically 20 to 30% too narrow, by our tests."], "caution": "Some of these results are doubtful; see the notes after them.", "structure": {"cell": {"a": 5.657, "c": 7.562}, "sites": [["K", "1a", 0, 0, 0], ["K", "2d", "1/3", "2/3", 0.2819], ["Y", "1b", 0, 0, 0.5], ["P", "2d", "1/3", "2/3", 0.7476], ["O", "2d", "1/3", "2/3", 0.9461], ["O", "6i", 0.1853, 0.8147, 0.6724]], "relaxed_in": "r²SCAN", "starting_structure": "a calculated one, made by putting other elements into a structure from the Materials Project or the Crystallography Open Database and relaxing it with the learned potential PET-OMat"}, "values": {"conductivity_W_per_m_K": null}, "ground_state": {"method": "r²SCAN", "program": "our DFT code", "energy_above_hull_meV_per_atom": 21, "magnetic_order": "none"}, "notes_on_the_results": {"notes": ["No conductivity was calculated, since the Boltzmann equation needs every phonon to be real.", "There are imaginary modes at 2 of the 4 wavevectors that were calculated. The lowest calculated mode is 68i cm⁻¹ at A. It has 76% of its kinetic energy on O and 22% on K. O moves furthest. So the crystal would distort at 0 K, unless zero-point motion prevents it. Heat can make such a structure stable, which harmonic phonons can't show.", "The remaining notes are on the crystal's structure and ground state.", "The crystal lies 21 meV per atom above another structure of this formula, one built by analogy with a form of K₃HoP₂O₈, in space group P2_1/m."]}, "run_times": {"this_property": ["Our DFT code, r²SCAN single point, 15 runs (14 atoms, 4×4×4 k-mesh): 12 to 22 s each on 4 vCPUs (Intel Xeon), summing to 4.5 min.", "Our DFT code, r²SCAN single point, 34 runs (28 atoms, 32 k-points): 8 to 21 s each on 16 vCPUs (Intel Xeon), summing to 6.6 min.", "Our DFT code, r²SCAN DFPT permittivity and Born charges with their ground state (14 atoms, 48 k-points, further k-points of its own for the field's response): 11 s on 16 vCPUs (Intel Xeon).", "phonopy, phonon spectrum and thermal properties from given force constants (14 atoms): 5 s on 4 vCPUs (AMD EPYC).", "phonopy, phonon density of states from given force constants (14 atoms): 3 s on 4 vCPUs (AMD EPYC).", "Together these used 2.1 vCPU-hours."]}}